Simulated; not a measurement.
{"formula": "Ca4AsPO", "space_group": "I4mm", "property": "point defect", "of": {"defect": "P vacancy"}, "method": {"name": "DD-RSH-CAM supercell at one k-point, with the atoms held where r²SCAN left them after a search in PBEsol, and corrected for its size", "program": "VASP 6.6.1, with our DFT code for the band gap and the permittivities, and pydefect 0.10.1 for the correction", "known_error": "Seven anion vacancies' levels were 0.2 eV from measured ones on average."}, "notes": ["Charges from +3 to +1 were calculated, in a supercell of 49 atoms whose images lie 10.1 Å apart. There, at one mean-value k-point, away from Γ, VASP relaxed six defect structures with PBEsol, and then, with r²SCAN, the best at each charge that the defect held. A relaxation stops, often at its first step in the second functional, once it is predicted to gain under 4 meV more in the first or 8 meV in the second, and that gain is counted. One that runs out of steps may have up to 50 meV left. The size correction (after Kumagai and Oba) uses a static permittivity of 21 to 24 by axis.", "The remaining notes are on the crystal's structure and ground state.", "The gap in r²SCAN is typically 20 to 30% too narrow, by our tests."], "caution": "Some of these results are doubtful; see the notes after them.", "values": {"host_band_gap_eV": 2.34, "stable_charges": [3, 2, 1, 0], "further_charges_may_be_stable": true, "transition_levels": [{"charges": "+3/+2", "above_valence_band_eV": 0.37, "below_conduction_band_eV": 1.96}, {"charges": "+2/+1", "above_valence_band_eV": 1.13, "below_conduction_band_eV": 1.21}, {"charges": "+1/0", "above_valence_band_eV": 2.34, "below_conduction_band_eV": 0.0, "kind": "shallow donor"}]}, "structure": {"cell": {"a": 4.508, "c": 15.245}, "sites": [["Ca", "2a", 0, 0, 0], ["Ca", "2a", 0, 0, 0.3455], ["Ca", "4b", 0, 0.5, 0.1679], ["As", "2a", 0, 0, 0.8071], ["P", "2a", 0, 0, 0.5342], ["O", "2a", 0, 0, 0.164]], "relaxed_in": "r²SCAN", "starting_structure": "a calculated one from the Alexandria database"}, "ground_state": {"method": "r²SCAN", "program": "our DFT code", "energy_above_hull_meV_per_atom": 1, "magnetic_order": "none"}, "notes_on_the_results": {"notes": ["VASP then ran DD-RSH-CAM on three of the defect's structures and on the perfect cell, with the atoms held. Those are the states that were stable in r²SCAN or might become so, and the hybrid hasn't tested any other charge. The valence-band top is the perfect cell's highest level, moved by r²SCAN's step from its k-point to the true top, and the gap of 2.3 eV is DD-RSH-CAM's by our DFT code. DD-RSH-CAM's share of exact exchange falls from 100% at short range to 15% at long range, which is the inverse of the crystal's electronic permittivity, and is half way between at 0.4 Å.", "As the Fermi level rises through the gap, the defect's charge goes from +3 to +2, then +1, then 0. (+3/+2) lies 0.37 eV above the valence-band top and 1.96 eV below the conduction-band bottom. (+2/+1) lies 1.13 eV above the valence-band top and 1.21 eV below the conduction-band bottom. (+1/0) is shallow: no supercell had that charge, and a hydrogen-like model with a calculated band mass of 0.32 free-electron masses binds it by under 0.01 eV. No negative state was found to be stable in the gap.", "Counting from the valence-band top, the study from r²SCAN's energies, in HSE06's gap of 2.0 eV, has (+3/+2) at 0.25 eV; (+2/+1) at 1.02 eV; (+1/0) shallow, under 0.01 eV from the conduction-band bottom by a hydrogen-like model. That puts (+3/+2) 1.78 eV and (+2/+1) 1.01 eV below HSE06's conduction-band bottom.", "At a charge of +3, its 9 nearest Ca (at first 2.88 to 3.23 Å away) move by 0.1 to 0.3 Å outwards. At a charge of +2, with one unpaired electron, its 9 nearest Ca (at first 2.88 to 3.23 Å away) move by 0.1 to 0.3 Å outwards. At a charge of +1, its 9 nearest Ca (at first 2.88 to 3.23 Å away) move by up to 0.2 Å outwards and 0.1 Å inwards.", "No run was made at a charge of 0, so a deeper state there isn't ruled out. No run was made at a negative charge, since the search stops where PBEsol shows no level of the defect's own for more electrons, so such a state isn't ruled out. No search was made for a distortion that traps its electron on the host's atoms, and one so light is taken to stay free.", "A shallow level's depth isn't the hybrid's own, since the model takes its mass and permittivity from the study in r²SCAN. In our tests on nine oxides of Zn, Cd or main-group metals, DD-RSH-CAM's gap was always wider than the measured one, by 0.7 eV on average. So this gap may be too wide, and levels may lie nearer one edge or both than is given."]}, "run_times": {"this_property": ["Our DFT code, r²SCAN DFPT permittivity and Born charges with their ground state (7 atoms, 100 k-points, 600-point k-mesh for the density and further k-points of its own for the field's response): 80 s on 4 vCPUs (AMD EPYC).", "Our DFT code, RPA@r²SCAN dielectric matrix at one q-point with its ground state (7 atoms, 9 k-points, 646 empty bands, 150 eV screening cutoff): 8 s on 16 vCPUs (AMD EPYC).", "Our DFT code, DD-RSH-CAM single point (7 atoms, 75 k-points): 36 s on 16 vCPUs (Intel Xeon).", "Our DFT code, DD-RSH-CAM's screened stand-in single point with band energies (7 atoms, 75 k-points, bands at 1 k-point): 17 s on 16 vCPUs (AMD EPYC).", "Our DFT code, r²SCAN single point (7 atoms, 75 k-points): 5 s on 4 vCPUs (Intel Xeon).", "Our DFT code, HSE06 single point with band energies (7 atoms, 75 k-points, bands at 1 k-point): 16 s on 16 vCPUs (AMD EPYC).", "Our DFT code, r²SCAN single point with band energies (7 atoms, 147 k-points, bands at 4 k-points): 6 s on 4 vCPUs (Intel Xeon).", "Our DFT code, r²SCAN DFPT Γ-point phonons, permittivity and Born charges with their ground state (7 atoms, 100 k-points, 600-point k-mesh for the density and further k-points of its own for the field's response): 45 s on 16 vCPUs (Intel Xeon).", "pydefect, finite-size charge corrections, 12 runs: 2 to 5 s each on 4 vCPUs, summing to 38 s.", "Its runs, timed or not, include those on the perfect crystal, and the semilocal search for the defect's structures."]}}